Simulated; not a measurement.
{"formula": "K2Zr(OH)6", "space_group": "R-3", "property": "band gap", "method": {"name": "HSE06, without phonons or spin–orbit coupling, but for the values that name the coupling", "program": "dft"}, "notes": ["HSE06's band edges were sought on its k-mesh, at points where the ground state's bands lie at or near their edges, and where its own levels pointed to a narrower gap. So a place that symmetry doesn't fix is usually taken from those bands, and is only rough.", "Coordinates of k are in the reciprocal axes of the conventional cell."], "values": {"band_gap_eV": 7.09, "gap_type": "indirect", "valence_top_at": "zone-boundary point k = (0.5, 0, 0.5)", "conduction_bottom_at": "Γ", "least_direct_gap_eV": 7.15, "least_direct_gap_at": "near k = (0.2, −0.03, 0.08)", "band_gap_with_spin_orbit_eV": 7.05}, "structure": {"cell": {"a": 6.626, "c": 12.612}, "sites": [["K", "6c", 0, 0, 0.289], ["Zr", "3a", 0, 0, 0], ["O", "18f", 0.0365, 0.4705, 0.762], ["H", "18f", 0.0094, 0.4419, 0.1907]], "relaxed_in": "r²SCAN", "starting_structure": "a calculated one from the Open Quantum Materials Database"}, "ground_state": {"method": "r²SCAN", "program": "dft", "energy_above_hull_meV_per_atom": 5, "band_gap_eV": 5.83, "magnetic_order": "none"}, "notes_on_the_results": {"notes": ["The gap with spin–orbit coupling is HSE06's, less the 0.04 eV that the coupling takes from the gap in r²SCAN on this structure."], "on_the_method": {"known_error": "In our tests on 19 crystals other than halides to which it gave over 6 eV, HSE06 missed the measured gap, mostly an edge of absorption, by 0.65 eV on average, and was usually too narrow."}}, "run_times": {"this_property": ["HSE06 single point with band energies (15 atoms, 50 k-points, bands at 3 k-points): 25 s on 16 vCPUs (Intel Xeon).", "r²SCAN+SOC single point with band energies (15 atoms, 4×4×4 k-mesh, with a search for the band edges over many further k-points): 7 s on 16 vCPUs (Intel Xeon).", "Together these used 8.5 vCPU-minutes.", "Of these, the runs added for a study of the band edges with spin–orbit coupling (methods run: r²SCAN+SOC) used 1.9 vCPU-minutes.", "A calculation may also rest on runs that weren't added for it."]}}